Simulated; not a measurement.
{"formula": "FeAl2I8", "space_group": "C2/m", "property": "altermagnetism and spin splitting", "method": {"name": "r²SCAN+U+rVV10 (U = 2.5 eV on Fe)", "program": "dft", "known_error": "Its classing of a given order agreed with a second analysis for all 137 antiferromagnets in our tests, so it is as sure as the calculated order and structure."}, "notes": ["The values leave out spin–orbit coupling.", "The remaining notes are on the crystal's structure and ground state.", "In our tests on five chlorides and bromides, the gap in r²SCAN with a U was up to 1.5 eV too narrow.", "With spin–orbit coupling a gap in r²SCAN+U+rVV10 is usually too narrow, so it needn't be nearer the real one than the gap without.", "r²SCAN+U+rVV10 can choose the wrong magnetic order, or give one to a crystal that really has none."], "caution": "The crystal's structure or ground state is in some doubt; see the notes after the results.", "values": {"is_altermagnet": false, "largest_spin_moment_within_a_sphere_μB": 3.66}, "structure": {"cell": {"a": 14.387, "b": 8.677, "c": 6.797, "beta": 87.77}, "sites": [["Fe", "2a", 0, 0, 0], ["Al", "4i", 0.1724, 0, 0.3796], ["I", "4i", 0.1714, 0, 0.7573], ["I", "4i", 0.3401, 0, 0.268], ["I", "8j", 0.082, 0.2286, 0.2397]], "relaxed_in": "r²SCAN+U+rVV10 (U = 2.5 eV on Fe)", "starting_structure": "a calculated one, made by putting other elements into a structure from the Materials Project or the Crystallography Open Database and relaxing it with the learned potential PET-OMat"}, "ground_state": {"method": "r²SCAN+U+rVV10", "program": "dft", "energy_above_hull_meV_per_atom": 0, "magnetic_order": "antiferromagnetic"}, "notes_on_the_results": {"notes": ["In the calculated order, spins are opposed in all of the Fe–Fe pairs at 6.80 Å and in all at 8.40 Å. The real crystal's pattern can be another.", "It isn't an altermagnet, since a translation takes one spin's atoms to the other's, which makes the two spins' bands the same at every k-point. None of the orders that were searched is one.", "The remaining notes are on the crystal's structure and ground state.", "The crystal's relaxation moved far from the starting structure.", "The ground state's band edges weren't searched for again with spin–orbit coupling, so its gap with that may be too wide."]}}